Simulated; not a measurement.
{"formula": "Au2O(SeO3)2", "space_group": "Pba2", "property": "point defect", "of": {"defect": "Gd on Au's site"}, "method": {"name": "r²SCAN+rVV10 supercell at one k-point, searched from several starting structures in PBEsol, corrected for its size, and set against HSE06's band edges, with the 4f electrons of Gd held in the core, as many as Gd³⁺ has, but put in the valence for a final correction to the energy", "program": "VASP 6.6.1, with our DFT code for the band edges and the permittivity, and pydefect 0.10.1 for the correction", "known_error": "This sort of defect wasn't checked systematically, but donors' levels deeper than 0.1 eV were 0.4 eV from measured ones on average, and anion vacancies' 0.6 eV; any level at which the 4f shell of Gd gains or loses an electron is missing, and so is any charge that needs one; formation energies were 0.5 eV off for Schottky and Frenkel pairs, nearly all in halides, and a like calculation of neutral oxygen vacancies was 0.8 eV off. The correction for Gd's 4f electrons hasn't been checked against measurement."}, "notes": ["Charges from +2 to −2 were calculated, in a supercell of 88 atoms whose images lie 10.5 Å apart. There, at one mean-value k-point, away from Γ, VASP relaxed 14 defect structures with PBEsol, and then, with r²SCAN+rVV10, the best at each charge that the defect held. A relaxation stops, often at its first step in the second functional, once it is predicted to gain under 4 meV more in the first or 8 meV in the second, and that gain is counted. One that runs out of steps may have up to 50 meV left. The size correction (after Kumagai and Oba) uses a static permittivity of 4.3 to 9.6 by axis.", "An electron that might trap itself beside it wasn't sought. Only the nearest neighbours are listed, so longer bonds may be left out. HSE06 often makes so wide a gap too narrow, by a few tenths of an eV or, in the widest, by over 2 eV, so levels may lie further from one edge or both than is given, and one just inside the true gap may be missed. The edges' error also passes into the formation energies of charged states, and of those with a shallow or localised carrier.", "The remaining notes are on the crystal's structure and ground state.", "In our tests on compounds of Rh, Ir, Pd, Pt or Au with oxygen or a halogen, the gap in r²SCAN+rVV10 was typically 30 to 50% narrower than HSE06's, which may itself be too wide."], "caution": "Some of these results are doubtful; see the notes after them.", "values": {"host_band_gap_eV": 3.0, "stable_charges": [0], "further_charges_may_be_stable": true, "transition_levels": [], "formation_energy_with_fermi_level_at_valence_band_top_eV": {"0": 1.76}, "formation_energy_with_fermi_level_in_mid_gap_eV": 1.76, "growth_for_these_energies": {"chemical_potentials_from_elements_at_0_K_eV": {"Gd": -10.34, "Au": 0.0}, "in_equilibrium_with": ["elemental Au", "solid Au₂O₃ from the Materials Project", "solid Au₂(Se₂O₅)(SeO₃)₂ from the Materials Project", "solid Gd₂(SeO₃)₃ (structure by analogy)"]}}, "structure": {"cell": {"a": 6.911, "b": 11.419, "c": 3.977}, "sites": [["Au", "4c", 0.1927, 0.0645, 0], ["Se", "4c", 0.1059, 0.3271, 0.2644], ["O", "2a", 0, 0, 0.6879], ["O", "4c", 0.0324, 0.2107, 0.0148], ["O", "4c", 0.1223, 0.6247, 0.3614], ["O", "4c", 0.1587, 0.4173, 0.9298]], "relaxed_in": "r²SCAN+rVV10", "starting_structure": "a calculated one from the Materials Project"}, "ground_state": {"method": "r²SCAN+rVV10", "program": "our DFT code", "energy_above_hull_meV_per_atom": 5, "magnetic_order": "none"}, "notes_on_the_results": {"notes": ["Aligned by the mean electrostatic potential, HSE06's valence-band top lies 0.88 eV below r²SCAN+rVV10's, and its conduction-band bottom 0.48 eV above r²SCAN+rVV10's, whose gap is 1.64 eV with the supercell's settings. These values leave out spin–orbit coupling, which widens the ground state's gap by 0.03 eV. Unless it is said below, a deep level stays put while those edges move, so its depth changes by that edge's shift.", "At a charge of 0, it has 5 O at 2.15 to 2.35 Å, where Au had 4 O at 1.96 to 2.04 Å, and lies 0.6 Å off the site. At a charge of +1, with one unpaired electron and 73% of the atoms' spin on one O, it has 6 O at 2.15 to 2.51 Å, where Au had 4 O at 1.96 to 2.04 Å, and lies 0.7 Å off the site.", "At a charge of +2 it or the atoms near it can rearrange, but the best such structure that was found misses being stable by 0.36 eV where it comes nearest: it has 6 O at 2.20 to 2.47 Å, where Au had 4 O at 1.96 to 2.04 Å, and lies 0.9 Å off the site, and 2 O atoms have moved 0.6 to 0.7 Å off their sites, and two O have formed a bond of 1.50 Å.", "By these energies the crystal can't form from O₂ at 1000 K and 1 bar (−1.10 eV for O), so, of the growths that its competing phases allow, the one that needs the least of that gas is taken, whether or not it is the best. These energies put the crystal 5 meV per atom above its competing phases of other formulas, which is within the functional's error, so it is taken as level with them, which narrows the chemical potentials' range or fixes them.", "The following capture's numbers are only for information, and aren't settled, since the energy of one of its two charges isn't. At a charge of +1 the defect can capture an electron from the conduction-band bottom, which frees 2.21 eV. The atoms then move, by 3.9 amu^½ Å in mass-weighted distance, and give 0.53 eV to phonons, so the emission peaks at 1.68 eV. Of that relaxation, 0.10 eV is the correction for the cell's size, mostly for the ions' polarisation beyond it. The motion and its forces are only those within the cell. By the forces that set off that motion, the phonons' mean energy is 49 meV, and so the Huang–Rhys factor is 11. That makes the band 0.38 eV wide at half its height in the cold, and 0.44 eV at 300 K. The two states' parabolas cross 1.3 eV up, which is the classical barrier to capture without light. Any error in HSE06's gap passes into these energies.", "The 4f electrons of Gd are held in the core, so any band edge, level or trapping that they would bring is left out. But the competing phases have those electrons in the valence. So VASP repeated the finished supercell that way at a charge of 0, with the atoms held and seven more unpaired electrons, and likewise the ferromagnetic metal. That moved the formation energy by +0.31 eV at 0, which the energies here include. The change at 0 is taken to hold at charges of +2 and +1 too, where Gd's own state is much the same.", "At a charge of +1, but for the move of the valence-band top to HSE06's, holes are bound hardly more deeply than in the perfect crystal, if at all, and may lie on the host. So that charge isn't counted. Whether a charge more positive than 0 is stable isn't known, since that turns on an energy that this method can't give.", "These numbers aren't settled, and are only for information. With the Fermi level at the valence-band top, the formation energy came out at 1.32 eV at a charge of +2 and 0.97 eV at +1. Counted from the valence-band top, the runs put the level (+1/0) at 0.79 eV."]}, "run_times": {"this_property": ["Our DFT code, r²SCAN single point, 2 runs (22 atoms): 20 s (30 k-points) and 49 s (120 k-points) on 4 vCPUs (AMD EPYC).", "Our DFT code, r²SCAN single point with band energies (22 atoms, 30 k-points, bands at 72 k-points): 19 s on 16 vCPUs (AMD EPYC).", "Our DFT code, r²SCAN single point with band energies, 3 runs (22 atoms): from 22 s (30 k-points, bands at 8 k-points) to 32 s (30 k-points, bands at 26 k-points) on 4 vCPUs (AMD EPYC), summing to 81 s.", "Our DFT code, HSE06 single point with band energies (22 atoms, 30 k-points, bands at 2 k-points): 1.9 min on 16 vCPUs (AMD EPYC).", "Our DFT code, r²SCAN DFPT Γ-point phonons, permittivity and Born charges with their ground state (22 atoms, 48 k-points, further k-points of its own for the field's response): 12 min on 4 vCPUs (Intel Xeon Platinum 8124M).", "pydefect, finite-size charge corrections, 22 runs: 2 to 6 s each on 4 vCPUs, summing to 66 s.", "Its runs, timed or not, include those on the perfect crystal, and any on an element, but not those behind its hull of competing phases."]}}